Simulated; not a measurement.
{"material": "amorphous Si₆₇Al₃₃ oxynitride with 65% N", "nominal_atomic_percent": {"Al": 13.84, "N": 37.75, "O": 20.32, "Si": 28.09}, "how_its_cells_were_made": "The learned potential PET-MAD-S 1.6 cooled 6 melts of about 100 atoms (starting temperature 3700 to 4300 K) at 81 to 95 K/ps, with its pressure corrected to DFT's, to 45% of their starting temperature, and then to 300 K in a few ps. VASP, in r²SCAN+rVV10 without spin, then relaxed each glass's atoms and volume at 0 K. Springs kept the hot anions from pairing. So fast a quench leaves more disorder than a real glass has, and the composition may really crystallise or unmix.", "cell": "Number 2 of 6. One cell's values scatter about the glass's.", "atoms_in_the_cell": {"Al": 13, "N": 37, "O": 20, "Si": 28}, "structure": {"method": "A learned potential's quench, last relaxed in r²SCAN+rVV10 by our DFT code.", "cubic_cell_side_angstrom": 10.321, "positions_angstrom": {"Al": [[2.9, 8.3, 5.56], [8.66, 7.55, 3.27], [3.85, 6.93, 2.7], [8.62, 1.92, 5.97], [9.75, 0.16, 8.61], [4.46, 7.11, 10.28], [0.61, 2.5, 7.89], [3.71, 5.36, 5.97], [7.17, 9.53, 4.69], [6.76, 0.44, 7.53], [5.87, 9.13, 2.21], [1.23, 5.93, 3.94], [4.58, 4.01, 3.41]], "N": [[0.81, 9.33, 8.79], [0.15, 5.14, 5.25], [7.74, 0.96, 4.79], [8.73, 5.5, 0.93], [0.29, 10.12, 3.14], [5.14, 4.33, 6.73], [0.73, 6.67, 10.24], [5.84, 2.99, 4.34], [7.2, 2.32, 7.22], [6.67, 8.13, 3.51], [4.24, 8.43, 1.58], [0.76, 5.2, 2.3], [2.1, 5.75, 7.13], [8.02, 3.99, 5.85], [3.33, 5.87, 1.26], [1.23, 9.18, 5.62], [5.01, 0.64, 7.94], [10.05, 1.14, 6.89], [0.83, 1.6, 9.46], [4.51, 3.34, 1.65], [9.88, 4.04, 7.85], [8.02, 5.98, 3.9], [9.3, 8.12, 1.65], [1.48, 9.16, 0.94], [3.07, 4.27, 4.55], [6.83, 9.17, 0.66], [6.2, 1.39, 0.09], [4.26, 5.42, 9.2], [3.01, 7.75, 9.29], [2.34, 0.71, 7.41], [3.37, 0.45, 10.15], [5.84, 7.87, 8.6], [1.6, 1.56, 4.75], [7.99, 0.01, 8.77], [4.06, 7.18, 6.67], [7.07, 4.68, 8.72], [2.02, 3.98, 0.13]], "O": [[9.11, 3.73, 3.33], [1.41, 1.97, 1.93], [5.14, 5.86, 3.58], [1.69, 3.31, 6.69], [9.82, 3.2, 0.81], [0.23, 7.41, 3.81], [2.77, 7.09, 4.13], [6.73, 4.04, 0.83], [6.5, 9.27, 6.38], [8.84, 8.81, 4.66], [4.55, 3.02, 9.28], [3.94, 9.69, 5.67], [5.83, 0.2, 3.35], [8.48, 7.39, 9.49], [9.16, 0.31, 0.75], [7.15, 2.09, 2.28], [2.99, 0.19, 2.72], [6.43, 6.78, 5.88], [6.32, 6.59, 0.38], [3.92, 2.02, 5.87]], "Si": [[1.47, 8.16, 9.81], [0.99, 2.64, 0.52], [3.07, 9.72, 1.29], [6.52, 6.62, 4.25], [3.2, 6.57, 8.12], [6.31, 3.36, 5.93], [1.17, 0.48, 6.13], [0.14, 8.92, 4.38], [1.97, 0.32, 9.06], [5.72, 7.83, 6.95], [2.61, 2.82, 5.34], [7.32, 5.26, 0.04], [8.92, 4.77, 4.61], [6.63, 1.61, 3.73], [6.06, 2.66, 1.22], [6.97, 7.97, 9.8], [4.77, 1.28, 9.46], [1.58, 0.92, 3.16], [0.74, 4.8, 6.78], [5.34, 4.34, 8.4], [3.72, 4.27, 0.36], [1.63, 5.53, 0.9], [9.45, 6.96, 0.46], [8.17, 3.89, 7.63], [7.58, 0.23, 0.08], [10.18, 9.56, 1.57], [9.61, 4.38, 1.92], [3.89, 0.62, 6.7]]}}, "density": {"method": "The volume that VASP's r²SCAN+rVV10 gave after the learned potential's quench.", "known_error": "It was 4% from the measured density (root mean square) in 45 oxide glasses and dense films.", "g_per_cm3": 2.98}, "thermal_conductivity": {"method": "Calculated by the harmonic theory of Allen and Feldman, in r²SCAN+rVV10 without spin, by our plane-wave PAW DFT code. That relaxed the cell's atoms again at its volume, to 0.003 eV/Å, and found its force constants by perturbation theory, at 500 eV and Γ. They were interpolated to 4×4×4 wavevectors, with the long-ranged forces of the Born charges. A mode's diffusivity sums its couplings to the others by the heat flux, and we gave that sum's delta function a Gaussian's standard deviation of 1.7 meV, which is four spacings of the lower half of the modes. The modes have Bose–Einstein statistics, and the structure is frozen at every temperature. Anharmonicity, the long free paths of sound waves, any electrons' heat and a film's interfaces are left out.", "known_error": "It usually reads low, and it failed its check on films. For about 55 bulk oxide glasses at room temperature, it gave a median 0.8 of the measured value, and 0.65 to 1.1 for eight in ten. About a quarter of those were measured as diffusivities, which we multiplied by our own heat capacities. For 19 oxide and nitride films the median was 0.8 too, but that range was 0.5 to 1.6, and it predicted the changes between one laboratory's films no better than assuming none. In–Zn and In–Ga–Zn oxides read 0.45 to 0.75, and no oxide of Hf or Zr could be checked. Other temperatures are nearly unchecked, and the cold values can be much lower still, as Si₃N₄'s was at 100 K.", "cautions": ["Some of these results are doubtful; see the notes after them."], "at_300_k_w_per_m_k": 1.34, "along_x_y_and_z_at_300_k_w_per_m_k": [1.36, 1.33, 1.35], "by_temperature_w_per_m_k": {"100 K": 0.499, "150 K": 0.801, "200 K": 1.04, "250 K": 1.21, "300 K": 1.34, "400 K": 1.52, "500 K": 1.63, "600 K": 1.69}, "notes_on_the_results": {"cautions": ["In this cell, halving or doubling the Gaussian changes the value at 100 K by 10%."]}}, "dielectric_response": {"method": "Perturbation theory in r²SCAN+rVV10 by our DFT code, on a shifted 2×2×2 mesh, with the ions' part from the harmonic modes at Γ. One soft mode can dominate that part in a cell.", "known_error": "These weren't themselves checked against measurements. In 356 oxide cells both constants were a median 2% above those of a method in VASP, whose static constant erred by about 25% against measured oxides. That one was 1.6 to 1.8 times too high for five of nine films with much La or Zr, and only 0.4 to 0.6 of the four highest measured constants, those of Nb₂O₅, SrTa₂O₆, LaLuO₃ and a bismuth borate.", "electronic_dielectric_constant": 3.56, "static_dielectric_constant": 8.67, "mean_born_charges_e": {"Al": 2.78, "N": -2.33, "O": -2.0, "Si": 3.22}}, "run_times": ["r²SCAN+rVV10 relaxation, perturbation theory with a field and Allen–Feldman sums in our DFT code (98 atoms): 414 s on 16 vCPUs (AMD EPYC)."]}